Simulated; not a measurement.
{"formula": "Ca2YIrO6", "space_group": "P2_1/c", "property": "magnetic ground state among collinear orders", "method": {"name": "r²SCAN", "program": "dft", "known_error": "On oxides and halides that come out as metals without a U in our tests, it told rightly whether a magnet has a net moment or is an antiferromagnet in 25 of 44, and gave moments to 32 of 38 that have no magnetic order. Its competing phases and elements may have used one too. Put on one zero, their energies agreed within 0.13 meV per atom in nine of ten, but about one magnetic run in fifty ended in another state."}, "notes": ["The moments are spins alone, and a site's is that within a sphere whose radius is about 0.4 of its atom's shortest bond. That holds only a third to three quarters of a 4d or 5d ion's spin.", "A label such as O1 counts that element's sites, in the structure's order.", "The values with spin–orbit coupling rest on a further run, with no atom moved and the spins started along c. All the others leave it out.", "Without a U, r²SCAN can turn an insulating oxide or halide with moments into a metal.", "The magnetic orders were compared without spin–orbit coupling, which is strong on Ir, and can change which is lowest.", "r²SCAN can give a metal moments that are too large, or that the real one lacks, and can choose the wrong order."], "caution": "Some of these results are doubtful; see the notes after them.", "values": {"magnetic_order": "ferromagnetic", "kind_of_order_is_decided_in_this_method": true, "net_moment_μB_per_formula_unit": 2.0, "magnetisation_T": 0.18, "site_moments_μB": {"Ir": 0.86, "O1": 0.12, "O2": 0.12, "O3": 0.11}, "spin_polarisation_at_fermi_level_percent": -100, "whole_band_gap_of_the_insulating_spin_eV": 3.2, "with_spin_orbit": {"sizes_of_spin_moments_μB": {"Ir": 0.74}, "net_spin_moment_μB_per_formula_unit": 1.73}, "without_it_on_the_same_k_points": {"sizes_of_spin_moments_μB": {"Ir": 0.86}, "net_spin_moment_μB_per_formula_unit": 2.0}, "list_of_orders": [{"order": "parallel spins", "energy_meV_per_magnetic_atom": 0}, {"order": "spins opposed in half of the Ir–Ir pairs at 5.55 Å, none at 5.62 Å and none at 5.78 Å", "energy_meV_per_magnetic_atom": 12.2}, {"order": "spins opposed in all of the Ir–Ir pairs at 5.55 Å, none at 5.62 Å and none at 5.78 Å", "energy_meV_per_magnetic_atom": 20}, {"order": "spins opposed in none of the Ir–Ir pairs at 5.55 Å, half at 5.62 Å and none at 5.78 Å", "energy_meV_per_magnetic_atom": 21}]}, "structure": {"cell": {"a": 5.552, "b": 5.776, "c": 9.64, "beta": 124.23}, "sites": [["Ca", "4e", 0.2688, 0.0582, 0.7504], ["Y", "2a", 0, 0, 0], ["Ir", "2d", 0.5, 0, 0.5], ["O", "4e", 0.1583, 0.0423, 0.2684], ["O", "4e", 0.2686, 0.6869, 0.0542], ["O", "4e", 0.3811, 0.2161, 0.0617]], "relaxed_in": "r²SCAN", "starting_structure": "a calculated one from the Alexandria database"}, "ground_state": {"method": "r²SCAN", "program": "dft", "energy_above_hull_meV_per_atom": 43}, "notes_on_the_results": {"notes": ["By their coarse meshes of k-points, the list's energies can be several meV off.", "The polarisation is averaged over about 0.1 eV, and is negative since it favours the minority spin.", "This is the lowest state found from ten collinear starts. The list's distances and energies, per Ir, are from rougher runs with fewer k-points, on the structure relaxed from parallel spins. With the two compared states relaxed and with the full k-points, the best other state (spins opposed in all of the pairs at 5.55 Å, half at 5.62 Å and all at 5.78 Å) lies 8.8 meV per Ir higher. The list leaves out further states, from +25 up.", "It is a half-metal, with its gap in the majority spin.", "Spin–orbit coupling takes the ground state's density of states at the Fermi level from 0.28 to 0.21 per eV per atom.", "By the formula's charges, its Ir has four 5d electrons, and in an octahedron spin–orbit coupling usually leaves such an ion with no moment (J = 0). So the real crystal may well have no moments on Ir, and no order of them. In our tests K₂OsBr₆ and Ba₂YIrO₆ kept their moments even with the coupling, though both are really non-magnetic (Warzanowski et al., doi:10.1103/PhysRevB.108.125120, 2023; and Hammerath et al., arXiv:1707.06027, 2017)."]}}